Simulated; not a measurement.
{"film": "amorphous SiO₂ of ordinary density, built by bond switching", "guest": "Ag", "charge": "+1", "method": "Plane-wave PAW DFT in our DFT code, at Γ, in fixed periodic cells with one added atom of the guest. Many starts were proposed by a learned potential, and r²SCAN found every structure here, with a cutoff of 330 eV, coarse grids and a held total spin. Energies are single points at those structures, with a free spin and the program's search for lower electronic states, in r²SCAN, r²SCAN+rVV10 and PBEsol at 570 eV, and in HSE06 and DD-PBE0 at 510 eV. (The cutoffs are smooth, and the program's warnings quote their upper ends, 10% higher.) Another method may prefer another site, spin or path than r²SCAN's. DD-PBE0 is PBE0 with 1/ε∞ of exact exchange, here 0.47. A full shell with a wide gap was tested for a magnetic state only in r²SCAN. There is no spin–orbit coupling, and no thermal or zero-point term. A cell's highest filled and lowest empty Kohn–Sham levels are given where they lie at the guest, shifted for its images, which can put them outside the gap.", "cells": "The film is modelled by 5 periodic cells, with no surface, which were chosen from 12 for a low energy and a wide gap. Each was built from chosen groups, with no dangling bond, by Wooten, Winer and Weaire's bond switching on our own rough springs, at a chosen 2.2 g/cm³, so its chemistry is assumed, and a deposited film has more defects. The learned potential PET-MAD-S 1.6 then relaxed each, with or without a brief anneal, and kept whichever of 50 or more local disturbances lowered it, and r²SCAN+rVV10 relaxed it to zero stress. This record uses 2 of them.", "check_against_measurements": "This film and charge haven't been checked. In the method's main check, which it missed, singly charged ions' barriers in SiO₂ and As₂Se₃ were about a quarter too low. Six looser comparisons were from 56% too low to 31% too high, and four disputed or doubtful measurements were missed by factors of 2 to 9.", "known_errors": "Cells' barriers scatter by a median 21% of their mean. A missed chain leaves a barrier too high, and a missed site too low. Searched twice as hard from another seed, 11 barriers under 2.8 eV moved by a mean of 7% (37% at worst). Higher ones are usually too high: 11 moved by a mean of 12% (39% at worst), mostly downwards. The RPA, at r²SCAN's structures, differed from 113 full shells' barriers by a mean of 4%, and VASP's r²SCAN from 14 barriers by 1%. In cells four times as large, 9 barriers at charge +1 moved by a mean of 1.4%, and 3 other saddles weren't found again. Real films have rarer and deeper traps, and other defects, than a few small cells do.", "film_alone": {"atoms_in_a_cell": {"Si": 36, "O": 72}, "density_g_per_cm3": 2.27, "r²SCAN_permittivity_at_Γ_as_a_median_of_three_cells": {"static": 3.81, "optical": 2.13}, "gap_at_Γ_eV": {"r²SCAN": 6.45, "r²SCAN+rVV10": 6.32, "PBEsol": 5.72, "HSE06": 7.55, "DD-PBE0": 10.63}}, "definitions": "A cell's barrier is the highest top on the lowest chain of hops found that takes the guest from its lowest site to a site at least 10 Å away, and counts from the lowest site. The search, in r²SCAN, pulled the guest from the low sites in many directions, ran elastic bands between some of them, converged the saddles that mattered, and relaxed to both sides of each. The other methods were run only at the first site and r²SCAN's one or two highest tops, so they can miss their own highest. It's that atom's own barrier, with no field and no other defect. The charge is the whole cell's, and the barrier has no correction for its images. The film's strain energy is that of its atoms as they stand, with the guest taken away, over the untouched film. Its lasting change compares the last site with the first, each emptied and relaxed. Two of the film's atoms count as bonded up to 0.33 Å over their covalent radii's sum, unless both are Si, Ge, B or P and they share two or more N, O or C neighbours. A bond is listed as broken or made only if their distance also changes by over 0.5 Å, and a metal's contacts with metals, Si or Ge aren't listed.", "this_charge's_mean_energy_over_the_stablest_at_mid-gap_eV": {"r²SCAN": 0.0, "HSE06": 0.0}, "mean_barrier_eV": {"r²SCAN": 0.58, "r²SCAN+rVV10": 0.63, "PBEsol": 0.57, "HSE06": 0.44, "DD-PBE0": 0.48}, "methods_spread_percent_of_r²SCAN's": 33, "methods_agree_on_the_cells'_order": true, "rates": {"about": "log₁₀ of the rate a second of such a move, from each method's mean barrier, with an assumed prefactor of 10¹³ a second, no field, and the film and the charge unchanged. An error of 0.2 eV is 1.5 powers of ten at 400 °C.", "100 °C": {"r²SCAN": 5.2, "r²SCAN+rVV10": 4.5, "PBEsol": 5.3, "HSE06": 7.1, "DD-PBE0": 6.5, "r²SCAN's_slowest_and_fastest_cells": [5.2, 5.3]}, "400 °C": {"r²SCAN": 8.7, "r²SCAN+rVV10": 8.3, "PBEsol": 8.7, "HSE06": 9.7, "DD-PBE0": 9.4, "r²SCAN's_slowest_and_fastest_cells": [8.7, 8.7]}}, "by_cell": {"cell 1": {"search": "193 pulls and 6 bands met 29 sites and 10 converged saddles, in 3,755 force calls, until nothing was left to try.", "barrier_eV": {"r²SCAN": 0.58, "r²SCAN+rVV10": 0.64, "PBEsol": 0.57, "HSE06": 0.46, "DD-PBE0": 0.52, "RPA on r²SCAN's orbitals, at Γ only, with a screening cutoff of 400 eV": 0.58}, "r²SCAN": {"lowest_site": {"film's_bonds_changed": "none", "neighbours_Å": "O 2.38, O 2.48, O 2.49, O 2.62", "guest's_Bader_charge_e": 0.77, "cell's_moment_μB": 0, "highest_filled_level": {"over_the_film's_valence_edge_eV": -0.57, "share_on_the_guest": 0.68}, "lowest_empty_level": {"over_the_film's_valence_edge_eV": 4.4, "share_on_the_guest": 0.47}, "film's_strain_energy_eV": 0.33, "atoms_within_3.6_Å_of_the_guest_xyz": "O 0.57 2.15 0.83; O 1.48 -1.16 -1.62; O -1.67 0.30 -1.82; O -0.73 -2.46 0.51; O 2.83 -0.17 0.38; O -2.09 2.24 0.84; Si -0.75 2.60 1.67; Si 3.00 -0.82 -1.10; Si -2.13 -1.21 -2.26; O -0.32 2.51 -2.25; O -0.79 -1.99 -2.73; O -2.77 -1.88 -0.97; Si 0.75 -2.39 -2.44; Si -1.55 1.62 -2.79; Si 0.49 -3.55 0.25"}, "highest_top": {"distance_from_the_lowest_site_Å": 7.1, "film's_bonds_changed_since_then": "none", "neighbours_Å": "O 2.33, O 2.52, O 2.55", "guest's_Bader_charge_e": 0.78, "cell's_moment_μB": 0, "lowest_empty_level": {"over_the_film's_valence_edge_eV": 3.58, "share_on_the_guest": 0.59}, "film's_strain_energy_eV": 0.38, "atoms_within_3.6_Å_of_the_guest_xyz": "O 1.12 2.00 0.40; O 0.69 -2.25 -0.91; O -1.07 -0.88 -2.14; Si 0.38 -1.61 -2.38; O 1.47 -0.47 -2.68; Si 0.38 2.67 1.74; O 0.06 1.49 2.85; O 1.48 2.08 -2.22; Si 2.12 2.57 -0.82; Si 0.01 -3.47 -0.04; O 0.58 -3.20 1.43"}, "hops": [{"top_eV": 0.55, "neighbours_at_the_top_Å": "O 2.46, O 2.66", "next_site_eV": 0.28, "neighbours_there_Å": "O 2.42, O 2.46", "guest_moves_Å": 5.7, "film's_largest_move_Å": 0.3, "lesser_sites_passed": 3}, {"top_eV": 0.58, "neighbours_at_the_top_Å": "O 2.33, O 2.52, O 2.55", "next_site_eV": 0.22, "neighbours_there_Å": "O 2.37, O 2.41", "guest_moves_Å": 6.4, "film's_largest_move_Å": 0.2, "lesser_sites_passed": 3}], "film's_bonds_changed_at_the_end": "none", "lasting_change_in_the_film_eV": 0.0}}, "cell 2": {"search": "188 pulls and 8 bands met 26 sites and 14 converged saddles, in 3,964 force calls, until nothing was left to try.", "barrier_eV": {"r²SCAN": 0.57, "r²SCAN+rVV10": 0.62, "PBEsol": 0.57, "HSE06": 0.43, "DD-PBE0": 0.45}, "r²SCAN": {"lowest_site": {"film's_bonds_changed": "none", "neighbours_Å": "O 2.42, O 2.50, O 2.51, O 2.63, O 2.69", "guest's_Bader_charge_e": 0.76, "cell's_moment_μB": 0, "highest_filled_level": {"over_the_film's_valence_edge_eV": -0.47, "share_on_the_guest": 0.64}, "lowest_empty_level": {"over_the_film's_valence_edge_eV": 4.42, "share_on_the_guest": 0.44}, "film's_strain_energy_eV": 0.34, "atoms_within_3.6_Å_of_the_guest_xyz": "O 0.50 -1.29 -1.98; O -0.84 2.35 0.00; O -1.29 0.80 2.00; O 2.12 1.00 -1.19; O -0.76 -2.48 0.71; Si -1.82 2.21 1.31; Si 1.86 -2.09 -1.45; O 1.61 -2.72 0.00; O -2.12 -1.30 -2.04; O -3.11 -1.42 0.39; Si -0.83 -1.58 -2.95; O 0.38 2.54 -2.31; Si 3.45 0.25 -0.64; Si -2.24 -2.36 1.37; Si -0.86 3.14 -1.45"}, "highest_top": {"distance_from_the_lowest_site_Å": 5.3, "film's_bonds_changed_since_then": "none", "neighbours_Å": "O 2.40, O 2.52", "guest's_Bader_charge_e": 0.79, "cell's_moment_μB": 0, "lowest_empty_level": {"over_the_film's_valence_edge_eV": 3.39, "share_on_the_guest": 0.62}, "film's_strain_energy_eV": 0.34, "atoms_within_3.6_Å_of_the_guest_xyz": "O -1.77 1.13 1.18; O 1.85 1.46 0.88; O 2.41 0.47 -1.46; O -2.78 -0.54 -0.41; Si 2.99 0.57 0.07; Si -2.98 0.02 1.12; O 2.99 -0.97 0.56; Si -1.65 2.72 0.82; O 1.37 -2.09 2.20; O -0.16 3.18 1.22; O -1.80 2.86 -0.78; Si 1.30 2.76 1.77"}, "hops": [{"top_eV": 0.18, "top_is": "a site with next to no barrier beside it", "neighbours_at_the_top_Å": "O 2.39, O 2.50, O 2.53, O 2.60", "next_site_eV": 0.09, "neighbours_there_Å": "O 2.49, O 2.51, O 2.59, O 2.63", "guest_moves_Å": 3.0, "film's_largest_move_Å": 0.2, "lesser_sites_passed": 1}, {"top_eV": 0.57, "neighbours_at_the_top_Å": "O 2.40, O 2.52", "next_site_eV": 0.16, "neighbours_there_Å": "O 2.40, O 2.48, O 2.69", "guest_moves_Å": 6.6, "film's_largest_move_Å": 0.1, "lesser_sites_passed": 1}, {"top_eV": 0.51, "neighbours_at_the_top_Å": "O 2.48, O 2.56, O 2.58, O 2.69", "next_site_eV": 0.28, "neighbours_there_Å": "O 2.33, O 2.36, O 2.56", "guest_moves_Å": 4.7, "film's_largest_move_Å": 0.2}, {"top_eV": 0.48, "neighbours_at_the_top_Å": "O 2.31, O 2.71", "next_site_eV": 0.2, "neighbours_there_Å": "O 2.38, O 2.43, O 2.58", "guest_moves_Å": 4.2, "film's_largest_move_Å": 0.2, "lesser_sites_passed": 1}, {"top_eV": 0.47, "neighbours_at_the_top_Å": "O 2.45, O 2.57", "next_site_eV": 0.35, "neighbours_there_Å": "O 2.48, O 2.49, O 2.59", "guest_moves_Å": 5.6, "film's_largest_move_Å": 0.2, "lesser_sites_passed": 3}], "film's_bonds_changed_at_the_end": "none", "lasting_change_in_the_film_eV": 0.0}}}, "run_times": ["further relaxations at one charge, in r²SCAN at the searches' cutoff, in our DFT code, 2 runs (109 atoms): 49 to 53 s each on one H100.", "a stretch of the search for hops, in r²SCAN at the searches' cutoff, in our DFT code, 2 runs (109 atoms): 398 to 448 s each on one H100.", "single points in r²SCAN, with the search for lower states, in our DFT code, 5 runs (108 to 109 atoms): 142 to 419 s each on 8 vCPUs (AMD EPYC 9755).", "single points in r²SCAN, then r²SCAN+rVV10, then PBEsol, with the search for lower states, in our DFT code, 6 runs (109 atoms): 96 to 163 s each on 8 vCPUs (AMD EPYC 9755).", "single points in HSE06, then DD-PBE0, with the search for lower states, in our DFT code, 6 runs (109 atoms): 14 to 21 s each on one H100.", "relaxations of the film with the guest taken out, in r²SCAN at the searches' cutoff, in our DFT code, 2 runs (108 atoms): 82 to 100 s each on 4 vCPUs (AMD EPYC 9755).", "single point with r²SCAN, then the RPA, in our DFT code, 3 runs (109 atoms): 48 to 53 s each on one H100."]}